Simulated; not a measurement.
{"formula": "C19H13Cl2NO2S", "space_group": "P-1", "property": "spin–orbit splittings at the band edges", "method": {"name": "r²SCAN with spin–orbit coupling", "program": "dft", "known_error": "In our tests on 11 semiconductors with no atom heavier than tellurium, r²SCAN's split-off energies were typically 5% under the measured ones (in Carrier and Wei, arXiv:cond-mat/0403409), while its gaps are usually too narrow, and its spin splittings have had only one test against measurement (Sakano et al., arXiv:1205.3005)."}, "notes": ["The bands, and so the gap, were made self-consistent with spin–orbit coupling, with no atom moved.", "The crystal has an inversion, which with time reversal keeps every level twofold, so no band's spins are split.", "Coordinates of k are in the reciprocal axes of the conventional cell.", "The remaining notes are on the crystal's structure and ground state.", "In a crystal of molecules, the gap in r²SCAN+rVV10 was typically 35 to 45% narrower than by G₀W₀ in our tests."], "structure": {"cell": {"a": 8.071, "b": 8.416, "c": 13.194, "alpha": 71.59, "beta": 77.32, "gamma": 85.24}, "sites": [["C", "2i", 0.0022, 0.3948, 0.3332], ["C", "2i", 0.0598, 0.4108, 0.8673], ["C", "2i", 0.0813, 0.4824, 0.1375], ["C", "2i", 0.1397, 0.4993, 0.6706], ["C", "2i", 0.1141, 0.3844, 0.2381], ["C", "2i", 0.1696, 0.4019, 0.7718], ["C", "2i", 0.189, 0.8457, 0.2101], ["C", "2i", 0.2009, 0.9618, 0.2633], ["C", "2i", 0.2159, 0.9677, 0.6765], ["C", "2i", 0.2321, 0.8899, 0.097], ["C", "2i", 0.2541, 0.1239, 0.2032], ["C", "2i", 0.2538, 0.2053, 0.382], ["C", "2i", 0.2579, 0.2569, 0.2567], ["C", "2i", 0.2905, 0.0499, 0.0369], ["C", "2i", 0.3011, 0.1661, 0.0897], ["C", "2i", 0.4102, 0.776, 0.7843], ["C", "2i", 0.4123, 0.3187, 0.3594], ["C", "2i", 0.4405, 0.7902, 0.6019], ["C", "2i", 0.4366, 0.3382, 0.2363], ["H", "2i", 0.0819, 0.3319, 0.9459], ["H", "2i", 0.1418, 0.9562, 0.7579], ["H", "2i", 0.1465, 0.7201, 0.2574], ["H", "2i", 0.1664, 0.4789, 0.0624], ["H", "2i", 0.1671, 0.9255, 0.3517], ["H", "2i", 0.2241, 0.4918, 0.5962], ["H", "2i", 0.138, 0.9391, 0.6269], ["H", "2i", 0.2238, 0.8001, 0.0552], ["H", "2i", 0.2644, 0.0948, 0.6382], ["H", "2i", 0.2792, 0.3183, 0.7756], ["H", "2i", 0.2842, 0.0742, 0.4203], ["H", "2i", 0.3297, 0.0823, 0.9489], ["H", "2i", 0.3496, 0.2897, 0.0431], ["O", "2i", 0.344, 0.8001, 0.8693], ["O", "2i", 0.4075, 0.8288, 0.512], ["N", "2i", 0.3563, 0.8483, 0.6864], ["S", "2i", 0.0538, 0.2601, 0.4545], ["Cl", "2i", 0.3843, 0.4994, 0.3995], ["Cl", "2i", 0.4724, 0.5367, 0.1396]], "relaxed_in": "r²SCAN+rVV10", "starting_structure": "a measured one from the Crystallography Open Database"}, "values": {"r²SCAN_gap_without_the_coupling_eV": 3.01, "r²SCAN_gap_with_the_coupling_eV": 3.01, "valence_top_at": "near k = (−0.17, 0.33, 0.33)", "conduction_bottom_at": "zone-boundary point k = (0.5, 0, 0)", "valence_spin_splitting_meV": 0, "valence_spin_splitting_coefficient_α_eV_Å": 0, "conduction_spin_splitting_meV": 0, "conduction_spin_splitting_coefficient_α_eV_Å": 0}, "ground_state": {"method": "r²SCAN+rVV10", "program": "dft", "energy_above_hull_meV_per_atom": 267, "magnetic_order": "none"}, "notes_on_the_results": {"notes": ["Without the coupling, neither edge is a threefold level that lies clear of the other bands, so no split-off energy is given.", "The remaining notes are on the crystal's structure and ground state.", "Its volume ends 6% smaller than in the measured structure from which it began. The calculation leaves out thermal and zero-point expansion."]}, "run_times": {"this_property": ["r²SCAN single point, 2 runs (76 atoms): 14 s (12 k-points) and 47 s (72 k-points) on 16 vCPUs (Intel Xeon).", "r²SCAN single point with band energies, 2 runs (76 atoms, 12 k-points): 36 s (bands at 61 k-points) and 50 s (bands at 96 k-points) on 16 vCPUs (Intel Xeon).", "r²SCAN+SOC single point with band energies (76 atoms, 12 k-points, with a search for the band edges over many further k-points): 50 s on 16 vCPUs (Intel Xeon).", "Together these used 53 vCPU-minutes."]}}